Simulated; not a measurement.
{"formula": "Ba5(PO4)3F", "space_group": "P6_3/m", "property": "band gap under pressure", "method": {"name": "r²SCAN, from cells of slightly less and more volume with the shape and atoms relaxed, at 0 K", "program": "dft", "known_error": "In our tests of r²SCAN on nine mostly stiff crystals without moments, the gap's dE/d ln V was on average 1.0 eV from the measured one and its dE/dP 7 meV per GPa, though a soft crystal's error per GPa can be many times that."}, "notes": ["The remaining notes are on the crystal's structure and ground state.", "The gap in r²SCAN is typically 20 to 30% too narrow, by our tests."], "structure": {"cell": {"a": 10.186, "c": 7.757}, "sites": [["Ba", "4f", "1/3", "2/3", 0.0001], ["Ba", "6h", 0.2597, 0.0193, 0.25], ["P", "6h", 0.0339, 0.6317, 0.25], ["O", "6h", 0.1194, 0.5417, 0.25], ["O", "6h", 0.4797, 0.3406, 0.25], ["O", "12i", 0.0812, 0.7339, 0.0881], ["F", "2a", 0, 0, 0.25]], "relaxed_in": "r²SCAN", "starting_structure": "a calculated one from the Materials Project"}, "values": {"gap_slope_with_pressure_meV_per_GPa": 75.9, "gap_slope_with_log_volume_eV": -5.35, "least_direct_gap_slope_with_log_volume_eV": -5.52, "hydrostatic_bulk_modulus_GPa": 70.5}, "ground_state": {"method": "r²SCAN", "program": "dft", "energy_above_hull_meV_per_atom": 0, "band_gap_eV": 5.87, "magnetic_order": "none"}, "notes_on_the_results": {"notes": ["With 2% less and more volume (steps of 0.02 in ln V), and the shape and atoms relaxed, the pressure changes by +1.48 and −1.34 GPa, which is a bulk modulus of 70.5 GPa. Each 1% of volume changes a by 0.35% and c by 0.31%.", "The r²SCAN gap changes by +107 meV when squeezed and by −107 meV when stretched, so dE/d ln V is −5.35 eV and dE/dP is 75.9 meV per GPa.", "The least direct gap changes by +110 meV when squeezed and by −110 meV when stretched, so its dE/d ln V is −5.52 eV and its dE/dP is 78.3 meV per GPa.", "The remaining notes are on the crystal's structure and ground state.", "The crystal's relaxation began in space group P6_3 with 42 atoms in the primitive cell, and ended within 0.03 Å of the higher symmetry of space group P6_3/m."]}, "run_times": {"this_property": ["r²SCAN relaxation in a fixed cell, 5 runs (42 atoms, 80 k-points): from 21 s (1 step) to 49 s (5 steps) on 16 vCPUs (AMD EPYC), summing to 3.0 min.", "r²SCAN single point with band energies, 3 runs (42 atoms, 3×3×3 k-mesh, bands at 21 k-points): 23 to 27 s each on 16 vCPUs (AMD EPYC), summing to 76 s.", "Together these used 67 vCPU-minutes."]}}